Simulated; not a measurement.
{"molecule": "Hf(OMe)3(OSiMe3)", "what": "The cross section and rate for the ionisation of trimethoxo(trimethylsiloxo)hafnium by electrons, with its polarisability, in the gas", "formula": "C6H18HfO4Si", "ligands": {"OMe": "methoxo", "OSiMe3": "trimethylsiloxo"}, "about": "Each species is calculated as one molecule in vacuum, in its lowest form found. Molecules are chosen to fill series, and some have never been made.", "series": ["The ions of M(OMe)3(OSiMe3), in the gas", "The ions of Hf(OMe)3X, in the gas"], "method": {"structure": "The lowest form found of the neutral, a singlet, from starts that the learned potential OrbMol-v2 proposed. It was relaxed in ωB97X-D3(BJ), in PySCF.", "cross_section": "The binary-encounter-Bethe (BEB) model of Kim and Rudd (Phys. Rev. A 50, 3954), a formula with no fitted constant, on the binding and kinetic energies of Hartree–Fock orbitals from PySCF 2.15.1. Those are in def2-TZVP. The level with the largest share (91%) of the orbital that ωB97X-D3(BJ)'s ion lacks is moved to ωB97M-V's vertical ionisation energy, as is any that lies above that, and the others keep Hartree–Fock's energies, which are often too deep. The rates depend strongly on those levels, so they're rougher than the peak. It's the total over all the ions that a collision gives, but leaves out excitation followed by autoionisation. Orbitals of like energies are listed together. Atoms beyond Ne have that basis uncontracted, and SBKJC core potentials, after Huo and Kim (Chem. Phys. Lett. 319, 576). Ionisation from those cores is left out.", "on_G₀W₀'s_levels": "The same sum, on ωB97X-D3(BJ)'s orbitals in that basis, with their binding energies from PySCF's G₀W₀ (density-fitted, by analytic continuation), and with no level moved. Each estimates a band of the photoelectron spectrum, without spin–orbit coupling, though beyond about 20 eV a real band often breaks up into satellites. Levels that DFT puts deeper than 40 eV only keep DFT's energies, and are marked so. A level's make-up is Löwdin's, in the free atoms' orbitals.", "dipole_and_polarisability": "ωB97M-V without its VV10 term, in PySCF, with all electrons in x2c-TZVPPall and diffuse functions. The polarisability is the electronic part alone, from the dipole in small static fields."}, "checks_against_measurements": ["On 1 measured peak cross section of a transition metal's compound, BEB on Hartree–Fock's levels is off by 0.30 Å² (2.0%), but that is too few to judge. BEB on G₀W₀'s levels is off by 9.7%.", "The rates, and the cross sections away from the peak, aren't checked.", "On 23 measured first photoelectron bands of transition metals' compounds (mostly closed shells), G₀W₀ is off by a mean of 0.25 eV (2.6%) and at most 0.7 eV, which passes the limit of 5% that was set beforehand. Their deeper levels aren't checked.", "On 16 measured polarisabilities (of hydrides, halides, three metallocenes and OsO4), ωB97M-V is off by a mean of 0.31 Å³ (3.6%), which passes the limit of 6% that was set beforehand, as do its trends. It had no case like this one, so this counts as unchecked."], "vertical_ionisation_energy_eV": {"ωB97M-V": 9.7, "PBE0-D3(BJ)": 8.99, "r²SCAN-D4": 8.46, "B2GP-PLYP-D3(BJ)": 9.61}, "Hartree–Fock_orbitals_[binding_eV,kinetic_eV,electrons]": [[11.1, 36.8, 4, "moved to the ionisation energy"], [11.5, 54.2, 2], [11.8, 49.9, 4], [12.0, 49.2, 2], [12.3, 46.4, 4], [13.6, 42.9, 4], [14.1, 26.6, 2], [14.1, 35.5, 2], [14.6, 28.2, 4], [15.2, 26.6, 6], [16.5, 34.6, 4], [16.6, 39.3, 8], [16.9, 43.7, 4], [17.0, 49.4, 2], [18.0, 42.0, 2], [24.5, 43.7, 6], [24.8, 33.0, 4], [25.9, 29.9, 2], [34.2, 73.3, 2], [35.3, 70.9, 6], [45.2, 43.4, 6], [81.4, 33.1, 2], [305.6, 436.0, 12], [558.5, 794.4, 8]], "BEB_cross_section_Å²": {"10 eV": 0.0757, "12 eV": 0.678, "15 eV": 2.88, "20 eV": 9.02, "30 eV": 18.6, "50 eV": 27.1, "70 eV": 29.4, "100 eV": 29.1, "200 eV": 23.8, "500 eV": 14.2, "1000 eV": 8.69}, "its_peak": {"eV": 80, "Å²": 29.6}, "BEB_rate_coefficient_for_Maxwellian_electrons_m³_per_s": {"kT = 2 eV": {"value": 4.9e-16, "with_the_methods'_highest_and_lowest_ionisation_energies": [4.9e-16, 8.2e-16]}, "kT = 3 eV": {"value": 4.4e-15, "with_the_methods'_highest_and_lowest_ionisation_energies": [4.4e-15, 5.9e-15]}, "kT = 5 eV": {"value": 3.2e-14, "with_the_methods'_highest_and_lowest_ionisation_energies": [3.2e-14, 3.7e-14]}, "kT = 10 eV": {"value": 1.8e-13, "with_the_methods'_highest_and_lowest_ionisation_energies": [1.8e-13, 2e-13]}}, "on_G₀W₀'s_levels": {"G₀W₀_levels_[binding_eV,kinetic_eV,electrons,make-up]": [[10.0, 50.0, 4, "54% O 2p, 30% C 2p"], [10.1, 56.7, 2, "73% O 2p"], [10.5, 45.0, 4, "45% O 2p, 31% C 2p"], [10.7, 51.7, 2, "67% O 2p"], [11.1, 47.3, 4, "53% O 2p"], [12.1, 44.3, 4, "54% O 2p, 21% C 2p"], [12.9, 39.8, 2, "41% C 2p, 30% O 2p"], [13.4, 27.3, 2, "58% C 2p, 40% H 1s"], [13.7, 27.6, 4, "56% C 2p, 34% H 1s"], [14.3, 25.6, 6, "55% C 2p, 29% H 1s"], [15.2, 36.5, 8, "44% C 2p, 29% O 2p"], [15.3, 32.9, 4, "49% C 2p, 24% H 1s"], [15.4, 48.7, 6, "48% O 2p, 26% C 2p"], [16.1, 39.2, 2, "43% O 2p, 24% C 2p"], [21.8, 33.8, 4, "52% C 2s, 37% H 1s"], [21.8, 45.7, 6, "35% C 2s, 31% H 1s"], [22.7, 30.6, 2, "49% C 2s, 33% H 1s"], [28.5, 73.6, 2, "74% O 2s"], [30.0, 71.1, 6, "63% O 2s"], [40.9, 43.0, 6, "94% Hf 5p", "DFT's"], [72.9, 33.5, 2, "97% Hf 5s", "DFT's"], [279.6, 435.5, 12, "99% C 1s", "DFT's"], [522.2, 793.8, 8, "100% O 1s", "DFT's"]], "BEB_cross_section_Å²": {"12 eV": 1.12, "15 eV": 4.25, "20 eV": 11.8, "30 eV": 22.6, "50 eV": 31.6, "70 eV": 33.8, "100 eV": 33.2, "200 eV": 26.7, "500 eV": 15.9, "1000 eV": 9.66}, "its_peak": {"eV": 77, "Å²": 33.9}, "BEB_rate_coefficient_for_Maxwellian_electrons_m³_per_s": {"kT = 2 eV": 6.9e-16, "kT = 3 eV": 6.1e-15, "kT = 5 eV": 4.2e-14, "kT = 10 eV": 2.3e-13}, "agreement": "Its first level, at 10.02 eV, is 3% above ωB97M-V's vertical ionisation energy. Its peak is 15% above that on Hartree–Fock's levels, and its rate at kT = 3 eV is 38% above theirs."}, "in_ωB97M-V": {"dipole_moment_D": 0.9, "mean_polarisability_Å³": 23.5}, "atoms_in_ωB97X-D3(BJ)_Å": "Hf 0.000 0.000 0.000; C -0.993 2.767 -1.550; O -0.580 1.611 -0.891; H -1.781 2.538 -2.290; H -0.148 3.238 -2.084; H -1.399 3.502 -0.833; C 3.265 -0.427 -0.447; O 1.897 -0.251 -0.252; H 3.685 0.392 -1.058; H 3.800 -0.441 0.520; H 3.469 -1.381 -0.965; C -1.652 -2.624 -1.195; O -0.970 -1.524 -0.681; H -0.946 -3.364 -1.614; H -2.242 -3.123 -0.406; H -2.344 -2.318 -2.000; C -1.225 2.165 3.768; Si -0.668 0.401 3.502; C -2.013 -0.781 4.039; C 0.895 0.072 4.474; O -0.363 0.174 1.908; H -0.446 2.876 3.447; H -1.444 2.359 4.831; H -2.138 2.380 3.189; H -2.939 -0.607 3.467; H -1.706 -1.826 3.874; H -2.247 -0.660 5.109; H 0.731 0.217 5.554; H 1.244 -0.962 4.319; H 1.703 0.752 4.159", "run_times": ["ωB97X-D3(BJ) relaxations of a neutral species, with its vibrations, and its single points in four functionals and with spin–orbit coupling, and its ions at that structure, its Hartree–Fock orbitals and its dipole in small fields, in PySCF (30 atoms): 2,532 s on 16 vCPUs (AMD EPYC).", "ωB97X-D3(BJ) single points of a neutral and its cation, with the neutral's Hartree–Fock orbitals and G0W0 levels, in PySCF (30 atoms): 635 s on 16 vCPUs (Intel Xeon)."]}